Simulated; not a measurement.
{"formula": "ScHfPdCu", "space_group": "F-43m", "property": "orbital make-up of the electronic states", "method": {"name": "r²SCAN, with Löwdin's projections of the states", "program": "our DFT code", "known_error": "In our tests on 61 crystals, our DFT code and VASP agreed within 0.05 eV on a centre and 1 point on a share nine times in ten, but another choice of orbitals often changes a share by 10 to 60% of itself, and typically moves a centre by 0.1 eV, or by 0.3 for an early metal's d and 0.7 for a metal's p."}, "notes": ["Our DFT code projects the states on free atoms' orbitals, made orthogonal by Löwdin's method, and our own script averages over energy, so counts and shares are approximate.", "A shell's centre is the mean energy of the middle 80% of its filled states, over all its element's atoms, and its marks are the means around their 10% and 90% points. Its count includes its share of the bonds, so a formally empty shell has one too.", "Energies are from the Fermi level, and states are counted down to −12 eV, or −17 for Sc 3d and Hf 5d. A shell may have gaps between its marks, so its centre is a mean and needn't be a level. Weight in a distant band can pull a mark far out, and the centre too.", "Densities of states are of both spins, and are converged to about 5%, except beside narrow peaks and in dips. Those at the Fermi level are averaged over about 0.1 eV, so beside a steep edge they take in its tail.", "The rest of the states lies in shells that aren't named, such as most elements' outer s, or in no orbital, as between the atoms. Most metals' empty p shells aren't projected on, so their neighbours' counts and shares take in part of that weight.", "The d shell of Sc is wide enough to take in part of the neighbours' states, so its weight in the filled states and at the Fermi level can be too high.", "These states are calculated without spin–orbit coupling, which would split Hf 5d."], "values": {"filled_shells": {"Sc 3d": {"electrons_per_atom": 1.8, "centre_eV": -2.36, "lower_mark_eV": -4.8, "upper_mark_eV": -0.3}, "Hf 5d": {"electrons_per_atom": 3.1, "centre_eV": -2.45, "lower_mark_eV": -4.8, "upper_mark_eV": -0.3}, "Pd 4d": {"electrons_per_atom": 9.2, "centre_eV": -4.05, "lower_mark_eV": -4.8, "upper_mark_eV": -2.7}, "Cu 3d": {"electrons_per_atom": 9.7, "centre_eV": -3.43, "lower_mark_eV": -4.2, "upper_mark_eV": -2.7}}, "states_at_the_fermi_level_per_eV_per_atom": 0.68, "mean_states_per_eV_per_atom_in_ranges_from_the_fermi_level": {"−1.5 to 0 eV": 0.58, "−0.3 to 0 eV": 0.62, "0 to 0.3 eV": 0.79, "0 to 1.5 eV": 1.01}, "shares_at_the_fermi_level_percent": {"Hf 5d": 41, "Sc 3d": 26, "Pd 4d": 7, "Cu 3d": 4, "the rest": 22}, "states_at_the_fermi_level_per_eV_per_atom_of_its_element": {"Sc 3d": 0.72, "Hf 5d": 1.12, "Pd 4d": 0.2, "Cu 3d": 0.11}}, "structure": {"cell": {"a": 6.54}, "sites": [["Sc", "4a", 0, 0, 0], ["Hf", "4b", 0.5, 0.5, 0.5], ["Pd", "4c", 0.25, 0.25, 0.25], ["Cu", "4d", 0.75, 0.75, 0.75]], "relaxed_in": "r²SCAN", "starting_structure": "a calculated one from the Open Quantum Materials Database"}, "ground_state": {"method": "r²SCAN", "program": "our DFT code", "energy_above_hull_meV_per_atom": 92, "magnetic_order": "none"}, "notes_on_the_results": {"notes": ["Within 1.5 eV of the Fermi level the density of states, per eV and atom and averaged over about 0.1 eV, is highest (1.68) at +0.70 eV. It stays above half of that from +0.18 to +0.83 eV. Within 1.5 eV of the Fermi level it is lowest (0.26) at +0.95 eV."]}, "run_times": {"this_property": ["Our DFT code, r²SCAN single point with density of states (4 atoms, 10×10×10 k-mesh, 17×17×17 k-mesh for the density of states): 22 s on 4 vCPUs (AMD EPYC)."]}}